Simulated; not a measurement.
{"formula": "RuRh2Al8", "space_group": "Immm", "property": "Bader charges", "method": {"name": "r²SCAN, with Bader's analysis of the density", "program": "our DFT code", "known_error": "In our tests on over 100 crystals, our DFT code's and VASP's mean charges of an element differed by 0.01 e in the median, and by about 0.3 e at most, in perchlorates, where our DFT code's match a calculation with all the electrons."}, "notes": ["Sites are numbered by element in the order of the structure's list, and are given only where an element's atoms differ by 0.05 e or more.", "A Bader charge is not an oxidation state: in a salt it's usually smaller, and in an alloy it also counts how the atoms share the space.", "Our own script averages the atoms' charges, and gives any maximum of the density on a bond between two like atoms of a non-metal or metalloid to those atoms.", "Electrons between the atoms, as in an electride, count as an atom's unless the density has a maximum there."], "values": {"mean_charges_e": {"Ru": -3.46, "Rh": -4.31, "Al": 1.51}, "charges_of_unlike_sites_e": {"Al1": 1.26, "Al2": 1.58, "Al3": 1.6}, "mean_basin_volumes_Å3": {"Ru": 29.2, "Rh": 33.0, "Al": 8.3}}, "structure": {"cell": {"a": 4.071, "b": 7.325, "c": 10.861}, "sites": [["Ru", "2a", 0, 0, 0], ["Rh", "4i", 0, 0, 0.3011], ["Al", "4h", 0, 0.1859, 0.5], ["Al", "4j", 0.5, 0, 0.1404], ["Al", "8l", 0, 0.2802, 0.1599]], "relaxed_in": "r²SCAN", "starting_structure": "a calculated one from the Alexandria database"}, "ground_state": {"method": "r²SCAN", "program": "our DFT code", "energy_above_hull_meV_per_atom": 70, "magnetic_order": "none"}, "run_times": {"this_property": ["Our DFT code, r²SCAN single point with Bader charges (11 atoms, 540 k-points): 91 s on 4 vCPUs (Intel Xeon)."]}}